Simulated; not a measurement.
{"material": "amorphous C₅₀H₅₀ at 1.538 g/cm³", "family": "covalent amorphous films", "design": {"base": "C", "second": "H", "second_percent": 50, "third": null, "third_percent": 0, "fourth": null, "fourth_percent": 0, "packing": 69}, "nominal_atomic_percent": {"C": 50.0, "H": 50.0}, "method": "One cell of this glass, which learned potentials quenched from the melt and DFT then relaxed. One cell's values scatter about the glass's. Springs hindered gas molecules from forming while it was hot, and where there is Si they also hinder any O from bonding to C or H. The density is an input. So fast a quench leaves far more dangling bonds than a real film has, and the composition may really crystallise or unmix. VASP then calculated the cells in r²SCAN+rVV10 at one k-point, without spin. A cell counts as relaxed if no force is over 0.15 eV/Å. A learned potential proposes how the ions follow a strain or a field, and directions in which it slides are pinned. That can leave one cell's modulus a fifth too high. The moduli are Voigt's averages, an upper bound. Neighbours are counted within 0.4 Å of the sum of their covalent radii but not across four-membered rings, and their means are over the atoms other than hydrogen. The mean bond length averages each kind of bond's median, and leaves out bonds to hydrogen. The formation energy is from the elements' crystals and molecules, whose runs had their own cutoff and k-meshes, with no correction. The electrons' responses are plain r²SCAN's. The spectrum is of independent electrons on a finer mesh, with the empty bands raised by HSE06's shift. The index is at 633 nm, from ε∞ in a finite field, with that spectrum's dispersion. A defect's absorption can pull a cell's index below √ε∞.", "check_against_measurements": {"summary": "Against measurements on deposited films, at their measured densities, this method's mean error, and its root-mean-square error in a change, were: Young's modulus 15% high and 31% (9 cases, and 4 with no value); index 31% high and 76% (10 cases, and 7 with no value); dielectric constant κ 4% low and 23% (13 cases, and 1 with no value). Over amorphous materials of all sorts, they were 1% high and 2% for 50 bond lengths, and 1% high and 13% for 53 coordination numbers. The index did no better than predicting no change. No formation energy or thermal conductivity was compared.", "properties": {"Young's modulus": {"bar": "missed, with an error in a change of 31%, against a bar of 22% and 143% for predicting no change", "least_change_taken_as_resolved": "37%"}, "dielectric constant κ": {"bar": "missed, with an error in a change of 23%, against a bar of 15% and 40% for predicting no change", "least_change_taken_as_resolved": "27%"}, "mean bond length": {"bar": "missed, with an error in a change of 2.7% among films, against a bar of 2% and 22% for predicting no change", "least_change_taken_as_resolved": "4%"}, "mean coordination number": {"bar": "missed, with an error in a change of 13% (15% among films), against a bar of 10% and 69% for predicting no change", "least_change_taken_as_resolved": "17%"}}, "failed": {"refractive index": "an error in a change of 76%, against a bar of 3.5% and 18% for predicting no change"}}, "atoms_in_the_cell": {"C": 76, "H": 76}, "density_g_per_cm3": 1.538, "youngs_modulus_gpa": 46.102, "mean_coordination": 3.368, "mean_bond_length_angstrom": 1.474, "formation_energy_ev_per_atom": 0.036, "pressure_gpa": 3.409, "bulk_modulus_gpa": 53.977, "shear_modulus_gpa": 16.979, "hse06_gap_between_levels_at_gamma_ev": 2.038, "failures": ["It gave no response to a field. The electrons didn't reach self-consistency."], "structure_from_the_learned_potential": {"cubic_cell_side_angstrom": 10.223, "positions_angstrom": {"C": [[8.501, 2.821, 7.833], [5.565, 1.921, 0.95], [0.457, 10.124, 1.623], [4.405, 10.004, 0.74], [7.74, 7.62, 3.176], [0.937, 0.954, 0.636], [1.61, 8.938, 6.929], [4.651, 7.906, 6.528], [0.001, 5.538, 2.015], [2.363, 8.158, 3.204], [6.028, 2.942, 1.736], [4.723, 1.191, 8.963], [4.972, 5.728, 4.672], [3.166, 7.9, 0.472], [2.335, 8.326, 5.739], [0.43, 3.631, 4.663], [6.436, 0.709, 3.746], [8.704, 6.5, 8.742], [6.383, 4.302, 1.323], [3.417, 8.916, 2.683], [7.572, 9.461, 9.263], [9.703, 4.541, 9.985], [2.787, 2.829, 4.641], [7.489, 1.933, 7.134], [0.271, 5.456, 0.634], [3.562, 7.521, 5.836], [0.278, 6.09, 6.886], [1.985, 3.952, 6.602], [4.438, 10.133, 9.55], [3.537, 4.404, 9.86], [0.191, 2.315, 0.913], [1.367, 0.856, 8.215], [4.366, 8.961, 8.798], [5.914, 5.823, 5.854], [2.729, 2.592, 3.171], [1.651, 0.206, 7.084], [5.26, 0.295, 2.916], [4.375, 9.617, 3.449], [8.961, 6.404, 7.21], [1.299, 6.265, 0.149], [6.0, 7.301, 6.228], [5.147, 5.301, 1.414], [7.373, 8.211, 10.092], [6.181, 6.324, 9.01], [3.11, 3.503, 7.319], [9.985, 3.055, 9.882], [8.341, 4.301, 7.89], [3.893, 2.43, 6.784], [1.712, 7.242, 2.345], [1.755, 3.491, 5.304], [8.187, 0.77, 6.445], [1.801, 8.5, 4.52], [7.334, 6.986, 9.247], [8.896, 5.044, 9.03], [0.906, 4.736, 7.32], [3.65, 8.923, 1.284], [9.223, 2.179, 1.86], [8.138, 5.185, 6.87], [7.426, 4.235, 4.694], [8.609, 8.421, 4.119], [3.818, 2.301, 5.388], [5.333, 2.117, 9.771], [0.68, 6.407, 2.82], [8.814, 2.336, 9.229], [3.6, 6.235, 5.063], [3.707, 4.405, 8.34], [5.089, 0.678, 1.553], [4.496, 1.329, 7.539], [4.616, 0.124, 6.851], [4.063, 7.718, 9.524], [0.927, 0.216, 9.494], [4.603, 9.078, 7.414], [7.23, 5.065, 5.717], [4.826, 6.577, 9.538], [4.437, 5.444, 0.153], [2.105, 7.09, 0.971]], "H": [[7.339, 0.761, 3.14], [8.478, 1.486, 1.474], [6.461, 8.297, 0.461], [5.409, 5.322, 6.682], [4.534, 1.696, 4.864], [9.036, 0.414, 7.029], [4.579, 0.157, 5.782], [6.885, 8.198, 2.821], [6.672, 7.488, 7.054], [2.446, 3.504, 2.642], [0.55, 8.676, 6.816], [0.965, 9.189, 1.447], [3.687, 2.259, 2.79], [0.432, 6.457, 3.868], [1.946, 8.468, 7.854], [8.289, 3.597, 4.622], [4.473, 9.306, 4.475], [7.144, 4.708, 1.995], [9.511, 1.837, 2.852], [1.234, 4.827, 8.345], [7.926, 2.472, 9.849], [0.487, 3.602, 3.583], [6.58, 10.186, 4.519], [6.692, 4.171, 3.91], [10.036, 2.778, 4.976], [6.35, 1.667, 4.262], [0.62, 3.006, 9.206], [9.613, 9.936, 1.49], [3.448, 5.421, 8.021], [0.853, 6.869, 7.369], [0.623, 0.182, 2.663], [1.999, 1.822, 2.925], [9.427, 4.943, 2.438], [1.573, 9.572, 9.668], [6.793, 9.571, 8.516], [8.048, 8.829, 4.952], [3.746, 3.441, 0.105], [2.491, 4.614, 10.123], [7.503, 10.159, 6.314], [8.206, 8.13, 0.57], [9.391, 7.803, 4.547], [5.366, 6.315, 3.844], [7.372, 6.721, 3.664], [1.916, 0.781, 6.206], [7.562, 0.122, 9.896], [4.859, 4.696, 4.342], [0.85, 9.021, 4.469], [9.46, 7.119, 9.227], [6.284, 5.386, 8.484], [9.022, 1.277, 9.2], [8.52, 9.419, 8.733], [4.481, 4.916, 2.19], [6.88, 2.493, 6.428], [4.781, 4.325, 8.172], [1.518, 6.294, 9.315], [6.405, 7.846, 5.371], [9.427, 2.669, 7.256], [3.152, 5.49, 5.721], [6.811, 1.544, 7.883], [5.681, 3.036, 9.327], [6.805, 4.355, 0.322], [0.115, 4.005, 7.35], [5.532, 6.272, 1.729], [8.721, 3.137, 1.971], [10.166, 9.984, 9.349], [9.085, 9.26, 3.612], [6.032, 2.762, 2.797], [8.576, 1.047, 5.463], [1.996, 1.151, 0.834], [0.924, 2.952, 1.409], [1.49, 1.927, 8.182], [10.12, 4.527, 4.959], [8.307, 7.293, 2.31], [2.949, 6.261, 4.197], [0.415, 6.256, 5.82], [8.705, 7.31, 6.664]]}}, "structure_relaxed_by_dft": {"cubic_cell_side_angstrom": 10.223, "positions_angstrom": {"C": [[8.546, 2.798, 7.84], [5.649, 1.888, 0.928], [0.471, 10.095, 1.583], [4.473, 10.001, 0.73], [7.636, 7.63, 3.1], [0.989, 0.935, 0.622], [1.576, 8.942, 6.926], [4.628, 7.896, 6.519], [0.001, 5.56, 2.05], [2.335, 8.222, 3.194], [6.266, 2.929, 1.732], [4.776, 1.177, 8.963], [4.948, 5.659, 4.742], [3.111, 7.962, 0.461], [2.307, 8.329, 5.737], [0.433, 3.611, 4.678], [6.438, 0.696, 3.787], [8.688, 6.489, 8.748], [6.802, 4.06, 1.272], [3.374, 8.992, 2.666], [7.601, 9.437, 9.101], [9.718, 4.543, 10.008], [2.813, 2.832, 4.639], [7.526, 1.91, 7.14], [0.257, 5.482, 0.664], [3.545, 7.521, 5.819], [0.272, 6.091, 6.877], [2.0, 3.94, 6.606], [4.499, 10.131, 9.543], [3.443, 4.346, 9.887], [0.27, 2.311, 0.922], [1.36, 0.866, 8.193], [4.378, 8.939, 8.798], [5.904, 5.796, 5.911], [2.788, 2.631, 3.159], [1.638, 0.21, 7.064], [5.261, 0.328, 2.936], [4.333, 9.695, 3.451], [8.946, 6.397, 7.214], [1.257, 6.311, 0.158], [5.986, 7.289, 6.251], [4.463, 5.567, 1.593], [7.367, 8.253, 10.017], [6.149, 6.284, 9.114], [3.137, 3.5, 7.317], [10.035, 3.058, 9.898], [8.357, 4.283, 7.899], [3.934, 2.45, 6.777], [1.676, 7.303, 2.346], [1.765, 3.467, 5.312], [8.236, 0.773, 6.412], [1.783, 8.546, 4.521], [7.305, 6.971, 9.259], [8.922, 5.033, 9.038], [0.936, 4.753, 7.334], [3.645, 8.961, 1.276], [9.35, 2.172, 1.924], [8.129, 5.163, 6.88], [7.437, 4.313, 4.63], [8.567, 8.39, 4.027], [3.856, 2.314, 5.386], [5.392, 2.114, 9.806], [0.675, 6.447, 2.847], [8.882, 2.31, 9.235], [3.575, 6.236, 5.041], [3.719, 4.361, 8.395], [5.142, 0.696, 1.542], [4.525, 1.324, 7.553], [4.551, 0.118, 6.866], [4.055, 7.714, 9.551], [0.965, 0.205, 9.474], [4.573, 9.057, 7.426], [7.234, 5.062, 5.715], [4.797, 6.567, 9.637], [4.253, 5.466, 0.287], [2.039, 7.172, 0.963]], "H": [[7.366, 0.656, 3.21], [8.541, 1.551, 1.535], [6.456, 8.396, 0.38], [5.445, 5.306, 6.777], [4.583, 1.715, 4.865], [9.109, 0.434, 6.976], [4.386, 0.154, 5.805], [6.818, 8.26, 2.736], [6.642, 7.485, 7.09], [2.356, 3.499, 2.655], [0.512, 8.685, 6.806], [0.908, 9.138, 1.341], [3.795, 2.483, 2.773], [0.455, 6.494, 3.904], [1.897, 8.473, 7.863], [8.31, 3.692, 4.498], [4.415, 9.374, 4.478], [7.21, 4.814, 1.939], [9.677, 1.743, 2.871], [1.3, 4.885, 8.344], [7.993, 2.396, 9.867], [0.49, 3.63, 3.594], [6.51, 10.198, 4.597], [6.698, 4.297, 3.845], [10.05, 2.736, 4.954], [6.402, 1.686, 4.254], [0.676, 3.035, 9.221], [9.611, 9.98, 1.471], [3.517, 5.387, 8.059], [0.838, 6.891, 7.341], [0.685, 0.092, 2.629], [2.202, 1.749, 2.875], [9.445, 4.947, 2.485], [1.644, 9.578, 9.625], [6.836, 9.506, 8.33], [8.037, 8.844, 4.861], [3.687, 3.397, 0.141], [2.384, 4.511, 10.089], [7.574, 10.14, 6.279], [8.203, 8.2, 0.503], [9.317, 7.728, 4.458], [5.382, 6.177, 3.886], [7.206, 6.77, 3.612], [1.893, 0.775, 6.171], [7.588, 0.14, 9.675], [4.82, 4.61, 4.463], [0.848, 9.109, 4.478], [9.437, 7.128, 9.223], [6.249, 5.309, 8.65], [9.135, 1.258, 9.183], [8.566, 9.346, 8.597], [4.082, 4.837, 2.297], [6.902, 2.48, 6.448], [4.796, 4.251, 8.275], [1.48, 6.318, 9.321], [6.407, 7.824, 5.388], [9.463, 2.656, 7.247], [3.022, 5.522, 5.652], [6.863, 1.495, 7.891], [5.719, 3.051, 9.376], [6.871, 4.305, 0.225], [0.143, 4.028, 7.433], [5.01, 6.412, 1.997], [8.91, 3.144, 2.131], [10.21, 9.94, 9.353], [9.094, 9.192, 3.503], [6.253, 2.772, 2.798], [8.595, 1.085, 5.425], [2.056, 1.102, 0.828], [1.027, 2.945, 1.39], [1.451, 1.941, 8.155], [10.112, 4.491, 5.013], [8.177, 7.242, 2.236], [3.01, 6.301, 4.113], [0.392, 6.242, 5.802], [8.679, 7.305, 6.666]]}}, "run_times": ["melt and quenches on learned NEPs in LAMMPS, and an anneal on PET-MAD-S 1.6, 6 runs (152 atoms): 10,534 to 12,219 s each on 4 vCPUs (AMD EPYC).", "r²SCAN+rVV10 relaxation in VASP, 5 runs (152 atoms): 522 to 4,660 s each on 16 vCPUs (AMD EPYC, Intel Xeon).", "a step, with no result, 3 runs: 3,124 to 4,181 s each on 16 vCPUs (AMD EPYC, Intel Xeon).", "r²SCAN+rVV10 elastic constants in VASP, 5 runs (152 atoms): 935 to 2,446 s each on 16 vCPUs (AMD EPYC, Intel Xeon).", "HSE06 levels in VASP, 3 runs (152 atoms): 57 to 338 s each on 16 vCPUs (AMD EPYC, Intel Xeon).", "r²SCAN optical spectrum in VASP, 3 runs (152 atoms): 329 to 1,789 s each on 16 vCPUs (AMD EPYC, Intel Xeon)."]}